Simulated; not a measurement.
{"formula": "BaZrF6", "space_group": "Cmme", "property": "effective masses", "method": {"name": "r²SCAN without spin–orbit coupling or phonons, as the bare bands' conductivity masses, averaged over each edge's carriers at 300 K", "program": "The DFT code and BoltzTraP2 26.3.1"}, "notes": ["A carrier's mass is the harmonic mean over directions.", "The distance to the next band is the least at one k-point, among the states within 0.1 eV of the edge.", "Coordinates of k are in the reciprocal axes of the conventional cell.", "The remaining notes are on the crystal's structure and ground state.", "A real form can lie above another if it is made at high pressure or temperature. DFT can also misrank two forms, as r²SCAN puts rutile above anatase, and hcp Co above bcc.", "The gap of a halide in r²SCAN is typically 25 to 35% too narrow, by our tests."], "caution": "Some of these results are doubtful; see the notes after them.", "structure": {"cell": {"a": 7.626, "b": 11.514, "c": 5.464}, "sites": [["Ba", "4g", 0, 0.25, 0.4377], ["Zr", "4a", 0.25, 0, 0], ["F", "8m", 0, 0.0658, 0.1586], ["F", "16o", 0.1924, 0.1265, 0.7518]], "relaxed_in": "r²SCAN", "starting_structure": "a measured one from the Crystallography Open Database"}, "values": {"electron_mass_mₑ": 9.9, "electron_masses_by_direction_mₑ": {"along a": 6.9, "along b": 7.8, "along c": 33}, "electron_density_of_states_mass_mₑ": 10, "effective_density_of_conduction_states_at_300_K_per_cm3": 8.4e+20, "conduction_bottom_at": "zone-boundary point k = (0, 1, 0)", "distance_to_the_next_conduction_band_eV": 0.03, "hole_mass_mₑ": 3.4, "hole_masses_by_direction_mₑ": {"along a": 1.4, "along c": 9.1, "along b": 19}, "hole_density_of_states_mass_mₑ": 5.9, "effective_density_of_valence_states_at_300_K_per_cm3": 3.6e+20, "valence_top_at": "Γ", "distance_to_the_next_valence_band_eV": 0.0}, "ground_state": {"method": "r²SCAN", "program": "dft", "energy_above_hull_meV_per_atom": 9, "magnetic_order": "none"}, "notes_on_the_results": {"notes": ["The remaining notes are on the crystal's structure and ground state.", "The crystal lies 9 meV per atom above another structure of this formula, a measured one (COD 2106543) in space group P2_1/c."], "on_the_method": {"known_error": "We have no test on bands as narrow as its electrons' and holes', whose masses depend strongly on the functional, and whose real carriers often hop as small polarons."}}, "run_times": {"this_property": ["r²SCAN single point with band energies (16 atoms, 48 k-points, bands at 48 k-points): 12 s on 4 vCPUs (AMD EPYC).", "r²SCAN single point with band energies, 4 runs (16 atoms, 48 k-points): from 9 s (bands at 254 k-points) to 18 s (bands at 320 k-points) on 16 vCPUs (AMD EPYC), summing to 53 s.", "BoltzTraP2, band interpolation and Boltzmann transport (16 atoms, 13 bands, 550 irreducible k-points): 13 s on 4 vCPUs (AMD EPYC).", "Together these used 16 vCPU-minutes."]}}